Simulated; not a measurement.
{"material": "Al₀.₃₁₂₅Ga₀.₆₈₇₅P₀.₆₈₇₅Sb₀.₃₁₂₅/Hg₀.₄₃₇₅Zn₀.₅₆₂₅S₀.₄₃₇₅Se₀.₅₆₂₅ on GaAs₀.₆₈₇₅Sb₀.₃₁₂₅(110)", "family": "junctions between semiconductors of different families", "design": {"substrate": "GaAs0.6875Sb0.3125", "face": "110", "first": "Al0.3125Ga0.6875P0.6875Sb0.3125", "second": "Hg0.4375Zn0.5625S0.4375Se0.5625"}, "junction": "Al₀.₃₁₂₅Ga₀.₆₈₇₅P₀.₆₈₇₅Sb₀.₃₁₂₅/Hg₀.₄₃₇₅Zn₀.₅₆₂₅S₀.₄₃₇₅Se₀.₅₆₂₅ on GaAs₀.₆₈₇₅Sb₀.₃₁₂₅(110)", "substrate": "GaAs0.6875Sb0.3125", "face": "110", "method": "VASP. Each layer is strained to the substrate's lattice and relaxed in r²SCAN+rVV10. Its band edges are HSE06's, plus the shift that spin–orbit coupling gives the valence edge in r²SCAN. A superlattice of the two, relaxed in r²SCAN, lines them up. An alloy's conduction edge is the centre of its lowest unfolded valley. Its valence edge comes from the centre of its cell's three top levels, split again by the standard three-band formula, with its parents' calculated splitting under this strain and the cell's own strength of spin–orbit coupling.", "check_against_measurements": {"summary": "Against 14 measured junctions between families, the barrier for holes missed by 0.38 eV on average and by up to 0.75. Ten have germanium or its tin alloy as one side, six of them from one laboratory, and all ten steps came out too large in size. Only two join a III–V to a II–VI, and both came out about 0.2 eV too small. The other two, with silicon and copper chloride, came out 0.6 eV too small, and silicon-rich layers were left out of these rules after that was seen. Ten were measured on (001), where the offset depends on the interface's make-up, and all were calculated on (110). Barriers for electrons missed by 0.34 on average, their changes were no better than predicting none, and the gaps weren't scored.", "properties": {"barrier for holes": {"bar": "missed, with values 0.38 eV off on average against a bar of 0.34, though its error in a change is 0.17 where predicting no change has 0.49", "least_change_taken_as_resolved": "0.65 eV"}}, "failed": {"barrier for electrons": "an error in a change of 0.34 eV, against a bar of 0.17 and 0.33 for predicting no change"}}, "limits": "The atoms are at rest and the interfaces abrupt. Each layer is taken as coherent and uniform, whether or not it could be grown so. This method's gaps are mostly too small, by up to about 0.3 eV in cubic III–V compounds, 0.5 in cubic II–VI ones and 0.9 in ZnO, so it can close a narrow gap that is really open. Real interfaces between families mix and dope each other, which is left out. Against the centre of the top levels in cells of 256 atoms, in r²SCAN without spin–orbit coupling, an alloy's valence edge was mostly within 0.04 eV, but up to 0.12 too low in alloys of very unlike anions, whose highest, partly localised level lay up to 0.18 above it. The small cell also mixes the valleys, so the conduction edge can lie 0.3 eV above the cell's lowest level, and is then uncertain by about 0.1.", "definition": "A barrier is the step in energy that a carrier meets in passing from the first layer into the second, as the mean of the superlattice's two interfaces. For electrons it is the second layer's conduction edge less the first's, and for holes the first layer's valence edge less the second's.", "barriers_eV": {"HSE06": {"electrons": -0.941, "holes": 0.856}, "HSE06 with spin–orbit coupling": {"electrons": -0.941, "holes": 0.861}}, "alignment_as_calculated": "of type II, with electrons in the second layer and holes in the first, whose edges lie 0.38 eV apart (within the method's error of touching)", "first_layer": {"material": "Al0.3125Ga0.6875P0.6875Sb0.3125", "cell": "one special quasirandom structure of 32 atoms", "unstrained_a_by_Vegards_law_A": 5.657, "mean_strain_in_plane_percent": 2.42, "strain_along_growth_axis_percent": -1.22, "mean_tensile_stress_in_plane_GPa": 3.9, "mean_bond_lengths_A": {"Al–P": 2.421, "Al–Sb": 2.631, "Ga–P": 2.423, "Ga–Sb": 2.613}, "band_gap_eV": {"HSE06": 1.377, "HSE06 with spin–orbit coupling": 1.322}, "HSE06_valleys_above_conduction_edge_eV": {"L": [0.04, 0.0, 0.38, 0.35], "X": [0.18, 0.16, 0.11], "Γ": [0.13], "Δ": [0.16, 0.16, 0.14]}, "splitting_of_top_two_valence_bands_from_its_parents_under_this_strain_eV": 0.213, "small_cells_own_highest_level_above_the_valence_edge_eV": 0.14, "structure_before_relaxing": {"cell_A": [[8.194, 0.0, 0.0], [0.0, 11.588, 0.0], [0.0, 0.0, 7.886]], "symbols": ["Al", "P", "Ga", "P", "Al", "P", "Ga", "P", "Ga", "Sb", "Al", "P", "Ga", "Sb", "Ga", "P", "Ga", "P", "Al", "P", "Ga", "P", "Ga", "Sb", "Ga", "P", "Ga", "Sb", "Ga", "Sb", "Al", "P"], "positions_A": [[0.0, 0.0, 0.986], [0.0, 1.448, 2.957], [2.048, 2.897, 2.957], [2.048, 4.346, 0.986], [0.0, 0.0, 4.929], [0.0, 1.448, 6.9], [2.048, 2.897, 6.9], [2.048, 4.346, 4.929], [0.0, 5.794, 0.986], [0.0, 7.242, 2.957], [2.048, 8.691, 2.957], [2.048, 10.14, 0.986], [0.0, 5.794, 4.929], [0.0, 7.242, 6.9], [2.048, 8.691, 6.9], [2.048, 10.14, 4.929], [4.097, 0.0, 0.986], [4.097, 1.448, 2.957], [6.145, 2.897, 2.957], [6.145, 4.346, 0.986], [4.097, 0.0, 4.929], [4.097, 1.448, 6.9], [6.145, 2.897, 6.9], [6.145, 4.346, 4.929], [4.097, 5.794, 0.986], [4.097, 7.242, 2.957], [6.145, 8.691, 2.957], [6.145, 10.14, 0.986], [4.097, 5.794, 4.929], [4.097, 7.242, 6.9], [6.145, 8.691, 6.9], [6.145, 10.14, 4.929]]}, "structure_after_relaxing": {"cell_A": [[8.194, 0.0, 0.0], [0.0, 11.588, 0.0], [0.0, 0.0, 7.903]], "symbols": ["Al", "P", "Ga", "P", "Al", "P", "Ga", "P", "Ga", "Sb", "Al", "P", "Ga", "Sb", "Ga", "P", "Ga", "P", "Al", "P", "Ga", "P", "Ga", "Sb", "Ga", "P", "Ga", "Sb", "Ga", "Sb", "Al", "P"], "positions_A": [[0.162, 0.122, 1.01], [0.052, 1.467, 2.968], [2.058, 2.847, 2.975], [2.066, 4.244, 1.012], [0.015, 0.04, 4.916], [0.044, 1.461, 6.915], [2.082, 2.872, 6.905], [2.088, 4.234, 4.916], [-0.01, 5.528, 1.002], [0.034, 7.247, 2.963], [2.177, 8.83, 2.956], [2.071, 10.275, 1.024], [0.184, 5.615, 4.943], [0.046, 7.248, 6.927], [2.051, 8.946, 6.946], [2.069, 10.265, 4.925], [3.955, 0.127, 0.991], [4.054, 1.464, 2.961], [6.146, 2.699, 2.847], [6.118, 4.22, 1.023], [4.081, 0.063, 4.939], [4.061, 1.459, 6.923], [6.121, 2.753, 7.032], [6.124, 4.278, 4.924], [4.087, 5.666, 1.103], [4.028, 7.243, 2.963], [5.997, 8.658, 3.082], [6.129, 10.251, 1.006], [3.928, 5.753, 4.818], [4.047, 7.263, 6.917], [6.142, 8.815, 6.73], [6.12, 10.277, 4.879]]}}, "second_layer": {"material": "Hg0.4375Zn0.5625S0.4375Se0.5625", "cell": "one special quasirandom structure of 32 atoms", "unstrained_a_by_Vegards_law_A": 5.756, "mean_strain_in_plane_percent": 0.66, "strain_along_growth_axis_percent": -1.02, "mean_tensile_stress_in_plane_GPa": 0.8, "mean_bond_lengths_A": {"Hg–S": 2.567, "Hg–Se": 2.647, "Zn–S": 2.357, "Zn–Se": 2.462}, "band_gap_eV": {"HSE06": 1.292, "HSE06 with spin–orbit coupling": 1.242}, "HSE06_valleys_above_conduction_edge_eV": {"Γ": [0.0], "L": [1.52, 1.49, 1.65, 1.63], "X": [2.47, 2.48, 2.37], "Δ": [2.54, 2.54, 2.43]}, "splitting_of_top_two_valence_bands_from_its_parents_under_this_strain_eV": 0.039, "small_cells_own_highest_level_above_the_valence_edge_eV": 0.06, "structure_before_relaxing": {"cell_A": [[8.194, 0.0, 0.0], [0.0, 11.588, 0.0], [0.0, 0.0, 8.108]], "symbols": ["Zn", "S", "Zn", "S", "Zn", "S", "Zn", "Se", "Hg", "S", "Hg", "S", "Zn", "Se", "Zn", "S", "Hg", "Se", "Hg", "Se", "Zn", "Se", "Zn", "Se", "Hg", "Se", "Hg", "S", "Zn", "Se", "Hg", "Se"], "positions_A": [[0.0, 0.0, 1.014], [0.0, 1.448, 3.041], [2.048, 2.897, 3.041], [2.048, 4.346, 1.014], [0.0, 0.0, 5.068], [0.0, 1.448, 7.095], [2.048, 2.897, 7.095], [2.048, 4.346, 5.068], [0.0, 5.794, 1.014], [0.0, 7.242, 3.041], [2.048, 8.691, 3.041], [2.048, 10.14, 1.014], [0.0, 5.794, 5.068], [0.0, 7.242, 7.095], [2.048, 8.691, 7.095], [2.048, 10.14, 5.068], [4.097, 0.0, 1.014], [4.097, 1.448, 3.041], [6.145, 2.897, 3.041], [6.145, 4.346, 1.014], [4.097, 0.0, 5.068], [4.097, 1.448, 7.095], [6.145, 2.897, 7.095], [6.145, 4.346, 5.068], [4.097, 5.794, 1.014], [4.097, 7.242, 3.041], [6.145, 8.691, 3.041], [6.145, 10.14, 1.014], [4.097, 5.794, 5.068], [4.097, 7.242, 7.095], [6.145, 8.691, 7.095], [6.145, 10.14, 5.068]]}, "structure_after_relaxing": {"cell_A": [[8.194, 0.0, 0.0], [0.0, 11.588, 0.0], [0.0, 0.0, 8.057]], "symbols": ["Zn", "S", "Zn", "S", "Zn", "S", "Zn", "Se", "Hg", "S", "Hg", "S", "Zn", "Se", "Zn", "S", "Hg", "Se", "Hg", "Se", "Zn", "Se", "Zn", "Se", "Hg", "Se", "Hg", "S", "Zn", "Se", "Hg", "Se"], "positions_A": [[0.048, 0.067, 0.958], [0.167, 1.298, 3.016], [1.955, 2.816, 3.007], [1.972, 4.035, 1.015], [0.103, 0.128, 5.077], [0.034, 1.452, 7.044], [1.954, 2.854, 7.059], [1.997, 4.281, 5.021], [0.068, 5.78, 1.012], [0.051, 7.16, 3.133], [2.027, 8.827, 3.063], [1.902, 10.183, 0.883], [0.035, 5.772, 4.982], [0.157, 7.281, 6.911], [1.999, 8.877, 7.011], [2.011, 10.317, 5.169], [4.12, -0.07, 0.93], [3.941, 1.415, 3.113], [6.236, 2.728, 3.149], [6.177, 4.165, 0.921], [3.961, 0.028, 5.089], [4.09, 1.597, 6.935], [6.274, 2.786, 6.991], [6.165, 4.449, 5.174], [3.974, 5.611, 0.953], [4.095, 7.165, 3.106], [6.238, 8.735, 3.06], [6.342, 10.283, 1.01], [4.023, 5.718, 5.08], [3.913, 7.312, 6.962], [6.144, 8.707, 7.031], [6.153, 10.476, 5.045]]}}, "superlattice_before_relaxing": {"cell_A": [[8.194, 0.0, 0.0], [0.0, 11.588, 0.0], [0.0, 0.0, 31.919]], "symbols": ["Al", "P", "Ga", "P", "Al", "P", "Ga", "P", "Ga", "Sb", "Al", "P", "Ga", "Sb", "Ga", "P", "Ga", "P", "Al", "P", "Ga", "P", "Ga", "Sb", "Ga", "P", "Ga", "Sb", "Ga", "Sb", "Al", "P", "Al", "P", "Ga", "P", "Al", "P", "Ga", "P", "Ga", "Sb", "Al", "P", "Ga", "Sb", "Ga", "P", "Ga", "P", "Al", "P", "Ga", "P", "Ga", "Sb", "Ga", "P", "Ga", "Sb", "Ga", "Sb", "Al", "P", "Zn", "S", "Zn", "S", "Zn", "S", "Zn", "Se", "Hg", "S", "Hg", "S", "Zn", "Se", "Zn", "S", "Hg", "Se", "Hg", "Se", "Zn", "Se", "Zn", "Se", "Hg", "Se", "Hg", "S", "Zn", "Se", "Hg", "Se", "Zn", "S", "Zn", "S", "Zn", "S", "Zn", "Se", "Hg", "S", "Hg", "S", "Zn", "Se", "Zn", "S", "Hg", "Se", "Hg", "Se", "Zn", "Se", "Zn", "Se", "Hg", "Se", "Hg", "S", "Zn", "Se", "Hg", "Se"], "positions_A": [[0.162, 0.122, 1.01], [0.052, 1.467, 2.968], [2.058, 2.847, 2.975], [2.066, 4.244, 1.012], [0.015, 0.04, 4.916], [0.044, 1.461, 6.915], [2.082, 2.872, 6.905], [2.088, 4.234, 4.916], [8.184, 5.528, 1.002], [0.034, 7.247, 2.963], [2.177, 8.83, 2.956], [2.071, 10.275, 1.024], [0.184, 5.615, 4.943], [0.046, 7.248, 6.927], [2.051, 8.946, 6.946], [2.069, 10.265, 4.925], [3.955, 0.127, 0.991], [4.054, 1.464, 2.961], [6.146, 2.699, 2.847], [6.118, 4.22, 1.023], [4.081, 0.063, 4.939], [4.061, 1.459, 6.923], [6.121, 2.753, 7.032], [6.124, 4.278, 4.924], [4.087, 5.666, 1.103], [4.028, 7.243, 2.963], [5.997, 8.658, 3.082], [6.129, 10.251, 1.006], [3.928, 5.753, 4.818], [4.047, 7.263, 6.917], [6.142, 8.815, 6.73], [6.12, 10.277, 4.879], [0.162, 0.122, 8.913], [0.052, 1.467, 10.871], [2.058, 2.847, 10.878], [2.066, 4.244, 8.915], [0.015, 0.04, 12.819], [0.044, 1.461, 14.818], [2.082, 2.872, 14.808], [2.088, 4.234, 12.819], [8.184, 5.528, 8.904], [0.034, 7.247, 10.865], [2.177, 8.83, 10.858], [2.071, 10.275, 8.927], [0.184, 5.615, 12.846], [0.046, 7.248, 14.83], [2.051, 8.946, 14.848], [2.069, 10.265, 12.827], [3.955, 0.127, 8.894], [4.054, 1.464, 10.864], [6.146, 2.699, 10.749], [6.118, 4.22, 8.925], [4.081, 0.063, 12.841], [4.061, 1.459, 14.825], [6.121, 2.753, 14.935], [6.124, 4.278, 12.827], [4.087, 5.666, 9.005], [4.028, 7.243, 10.865], [5.997, 8.658, 10.985], [6.129, 10.251, 8.908], [3.928, 5.753, 12.72], [4.047, 7.263, 14.82], [6.142, 8.815, 14.633], [6.12, 10.277, 12.782], [0.048, 0.067, 16.763], [0.167, 1.298, 18.822], [1.955, 2.816, 18.812], [1.972, 4.035, 16.82], [0.103, 0.128, 20.883], [0.034, 1.452, 22.849], [1.954, 2.854, 22.864], [1.997, 4.281, 20.826], [0.068, 5.78, 16.817], [0.051, 7.16, 18.938], [2.027, 8.827, 18.868], [1.902, 10.183, 16.688], [0.035, 5.772, 20.787], [0.157, 7.281, 22.716], [1.999, 8.877, 22.817], [2.011, 10.317, 20.974], [4.12, 11.518, 16.735], [3.941, 1.415, 18.918], [6.236, 2.728, 18.954], [6.177, 4.165, 16.726], [3.961, 0.028, 20.894], [4.09, 1.597, 22.74], [6.274, 2.786, 22.796], [6.165, 4.449, 20.979], [3.974, 5.611, 16.758], [4.095, 7.165, 18.911], [6.238, 8.735, 18.865], [6.342, 10.283, 16.815], [4.023, 5.718, 20.885], [3.913, 7.312, 22.768], [6.144, 8.707, 22.836], [6.153, 10.476, 20.85], [0.048, 0.067, 24.82], [0.167, 1.298, 26.878], [1.955, 2.816, 26.869], [1.972, 4.035, 24.877], [0.103, 0.128, 28.939], [0.034, 1.452, 30.906], [1.954, 2.854, 30.921], [1.997, 4.281, 28.883], [0.068, 5.78, 24.874], [0.051, 7.16, 26.995], [2.027, 8.827, 26.925], [1.902, 10.183, 24.745], [0.035, 5.772, 28.844], [0.157, 7.281, 30.773], [1.999, 8.877, 30.873], [2.011, 10.317, 29.031], [4.12, 11.518, 24.792], [3.941, 1.415, 26.975], [6.236, 2.728, 27.011], [6.177, 4.165, 24.782], [3.961, 0.028, 28.951], [4.09, 1.597, 30.797], [6.274, 2.786, 30.853], [6.165, 4.449, 29.036], [3.974, 5.611, 24.815], [4.095, 7.165, 26.968], [6.238, 8.735, 26.922], [6.342, 10.283, 24.872], [4.023, 5.718, 28.942], [3.913, 7.312, 30.824], [6.144, 8.707, 30.893], [6.153, 10.476, 28.907]]}, "superlattice_after_relaxing": {"cell_A": [[8.194, 0.0, 0.0], [0.0, 11.588, 0.0], [0.0, 0.0, 31.919]], "symbols": ["Al", "P", "Ga", "P", "Al", "P", "Ga", "P", "Ga", "Sb", "Al", "P", "Ga", "Sb", "Ga", "P", "Ga", "P", "Al", "P", "Ga", "P", "Ga", "Sb", "Ga", "P", "Ga", "Sb", "Ga", "Sb", "Al", "P", "Al", "P", "Ga", "P", "Al", "P", "Ga", "P", "Ga", "Sb", "Al", "P", "Ga", "Sb", "Ga", "P", "Ga", "P", "Al", "P", "Ga", "P", "Ga", "Sb", "Ga", "P", "Ga", "Sb", "Ga", "Sb", "Al", "P", "Zn", "S", "Zn", "S", "Zn", "S", "Zn", "Se", "Hg", "S", "Hg", "S", "Zn", "Se", "Zn", "S", "Hg", "Se", "Hg", "Se", "Zn", "Se", "Zn", "Se", "Hg", "Se", "Hg", "S", "Zn", "Se", "Hg", "Se", "Zn", "S", "Zn", "S", "Zn", "S", "Zn", "Se", "Hg", "S", "Hg", "S", "Zn", "Se", "Zn", "S", "Hg", "Se", "Hg", "Se", "Zn", "Se", "Zn", "Se", "Hg", "Se", "Hg", "S", "Zn", "Se", "Hg", "Se"], "positions_A": [[0.18, 0.183, 0.982], [0.048, 1.576, 2.909], [2.047, 2.97, 2.962], [2.054, 4.357, 1.021], [0.009, 0.164, 4.88], [0.037, 1.584, 6.875], [2.072, 2.998, 6.887], [2.078, 4.356, 4.897], [8.201, 5.636, 0.941], [0.022, 7.393, 2.869], [2.167, 8.961, 2.944], [2.054, 10.292, 0.971], [0.172, 5.734, 4.846], [0.044, 7.364, 6.851], [2.046, 9.066, 6.901], [2.066, 10.396, 4.899], [3.927, 0.139, 1.069], [4.049, 1.587, 2.94], [6.147, 2.834, 2.769], [6.123, 4.383, 0.961], [4.08, 0.192, 4.916], [4.056, 1.591, 6.881], [6.119, 2.881, 6.99], [6.118, 4.385, 4.869], [4.061, 5.748, 1.066], [4.021, 7.377, 2.896], [5.987, 8.783, 3.132], [6.134, 10.363, 1.083], [3.925, 5.868, 4.748], [4.045, 7.382, 6.857], [6.141, 8.938, 6.756], [6.116, 10.403, 4.916], [0.159, 0.25, 8.873], [0.049, 1.608, 10.819], [2.054, 3.0, 10.867], [2.062, 4.375, 8.891], [0.01, 0.133, 12.726], [0.037, 1.421, 14.75], [2.027, 2.822, 14.714], [2.08, 4.378, 12.85], [8.183, 5.659, 8.846], [0.035, 7.36, 10.823], [2.178, 8.938, 10.795], [2.066, 10.395, 8.878], [0.164, 5.75, 12.83], [0.003, 7.452, 14.771], [2.014, 9.053, 14.712], [2.07, 10.397, 12.725], [3.952, 0.25, 8.833], [4.051, 1.608, 10.773], [6.145, 2.842, 10.702], [6.119, 4.353, 8.875], [4.089, 0.166, 12.688], [4.09, 1.563, 14.59], [6.196, 2.715, 14.77], [6.122, 4.412, 12.8], [4.087, 5.788, 8.949], [4.026, 7.35, 10.816], [5.993, 8.756, 11.011], [6.127, 10.37, 8.939], [3.939, 5.914, 12.715], [4.082, 7.519, 14.766], [6.17, 9.103, 14.795], [6.119, 10.388, 12.798], [0.055, 0.069, 16.723], [0.167, 1.178, 18.858], [1.964, 2.686, 18.83], [2.015, 3.91, 16.807], [0.133, -0.029, 20.898], [0.041, 1.298, 22.875], [1.961, 2.696, 22.884], [1.997, 4.148, 20.853], [0.076, 5.714, 16.799], [0.036, 7.019, 19.03], [2.019, 8.651, 18.857], [1.913, 10.19, 16.754], [0.04, 5.653, 20.884], [0.159, 7.141, 22.811], [2.009, 8.728, 22.87], [2.018, 10.145, 21.002], [4.057, 11.728, 16.567], [3.932, 1.252, 18.96], [6.217, 2.564, 19.05], [6.157, 4.014, 16.816], [3.966, -0.155, 20.931], [4.098, 1.436, 22.768], [6.28, 2.637, 22.831], [6.166, 4.319, 21.037], [3.984, 5.605, 16.641], [4.083, 7.004, 18.963], [6.212, 8.564, 18.81], [6.289, 10.245, 16.751], [4.018, 5.594, 20.948], [3.925, 7.172, 22.836], [6.151, 8.581, 22.8], [6.17, 10.325, 20.8], [0.06, -0.089, 24.85], [0.182, 1.138, 26.921], [1.959, 2.659, 26.869], [1.992, 3.889, 24.895], [0.107, 0.008, 29.006], [0.05, 1.491, 30.966], [2.008, 2.964, 31.03], [1.998, 4.149, 28.853], [0.069, 5.616, 24.956], [0.045, 7.055, 27.037], [2.021, 8.726, 26.997], [1.918, 10.047, 24.794], [0.045, 5.647, 28.861], [0.175, 7.074, 30.842], [2.047, 8.777, 31.05], [2.017, 10.176, 29.14], [4.128, 11.41, 24.863], [3.936, 1.253, 27.081], [6.24, 2.538, 27.037], [6.176, 4.008, 24.831], [3.986, -0.11, 29.087], [4.064, 1.523, 30.953], [6.198, 2.921, 31.041], [6.172, 4.306, 29.025], [3.99, 5.487, 24.899], [4.1, 7.067, 27.033], [6.241, 8.651, 26.918], [6.341, 10.155, 24.855], [4.027, 5.553, 28.946], [3.923, 7.072, 30.901], [6.159, 8.563, 31.029], [6.172, 10.332, 28.95]]}, "run_times": ["r²SCAN+rVV10 relaxation of a strained layer in VASP, 2 runs (32 atoms): 2,398 to 3,100 s each on 16 vCPUs (AMD EPYC).", "r²SCAN and HSE06 levels of a strained layer in VASP, 2 runs (32 atoms): 1,788 to 1,792 s each on 16 vCPUs (AMD EPYC).", "r²SCAN levels of a strained layer, without and with spin–orbit coupling, in VASP, 2 runs (32 atoms): 742 to 790 s each on 16 vCPUs (AMD EPYC).", "r²SCAN relaxation of the superlattice in VASP, 2 runs (128 atoms): 2,198 to 4,880 s each on 60 vCPUs (AMD EPYC, Intel Xeon)."]}